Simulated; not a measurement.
{"property": "binding of a point defect to a dislocation", "host": "CdTe", "host_structure": "zinc-blende", "dislocation": "perfect screw dislocation", "burgers_vector": "1/2⟨110⟩, 4.64 Å long", "line": "⟨110⟩", "form": "shuffle set, in the middle of a six-membered ring (rings as seen along the line)", "defect": "Al in place of Cd", "series": ["Substitutes for Cd, and its vacancy, at the perfect screw dislocation (shuffle set) in CdTe, by defect", "Al in place of Cd at the dislocations of CdTe, by dislocation"], "definition": "The defect's energy in the perfect crystal less that at its best place found at the core, each over the same cell without it, so that a positive value means attraction. The defect is defined by the atoms added and removed, and may take any shape. The main value has the Fermi level at the middle of each method's own gap, and on each side the charge that HSE06 makes stable there, among those found. The cores' own bands keep their filling.", "cell": "A periodic cell of 576 atoms, 18.5 Å long along the line, has two straight dislocations of opposite sign. Each lies 23 Å from the nearest other, and the cell was strained to cancel its mean stress, except along the line. They were begun undissociated, and the cell is too small for widely split partials. One dislocation takes the defect.", "method": "Plane-wave PAW DFT in our DFT code, at 0 K, with no vibrations or spin–orbit coupling. Every run has a cutoff of 330 eV (the middle of its fade, and below the program's default for many elements), with our DFT code's larger frozen core for Cd and Te, and Gaussian smearing of 0.01 eV. r²SCAN relaxed the structures, at its own lattice. The values in HSE06 and a dielectric-dependent r²SCAN hybrid (13.3% exact exchange, which is 1/ε∞ in r²SCAN) are single points on those. Each supercell's energy follows our DFT code's search for lower electronic states, magnetic ones included. The reference is a perfect supercell of 576 atoms with the same length along the line. Forces are under 0.02 eV/Å, at the k-point (¼, ¼, ¼). Charged cells have Kumagai and Oba's correction, with r²SCAN's static permittivity (a mean of 10.7), and the two cells are aligned by the potential at the atoms farthest from the cores. A charge counts only where our own test finds its carriers bound to the defect, and not spread through the cell or along a core. A carrier that only a hybrid's own relaxation would trap is missed.", "search": "At the core the learned potential PET-MAD made 57 relaxations, from unlike sites and from random leaps. At each charge of the main search another learned potential relaxed 35 starts. DFT relaxed 14 structures: the lowest of those and some sites picked for their strain or bonding, and at other charges its own lowest and some with a bond opened. The perfect crystal was searched likewise, with 3 in DFT.", "known_errors": "This kind of calculation missed its small check against measurements. In Si, r²SCAN binds neutral O 44% and neutral B 90% more strongly than measured, and neutral Au 53% more weakly, though measurements average over sites. A weaker check of sites, mostly against images of nitride alloys, passed with 9 of 10: in eight cases in GaN, AlN and diamond (four from one experiment) r²SCAN puts the solute on the observed side of the core, as its size alone would, and in GaN it picks the dislocation that gathers more Al, but not the one that gathers more Mg. Binding energies in other hosts, and the charge levels, are unchecked. In 15 repeats, a cell with 1.8 times the atoms changed r²SCAN's binding by 0.025 eV (3%) on average, and by up to 0.08 eV (20%) for a charged dopant in GaAs. In 5, a longer line changed it by 0.016 eV (1%) on average. In 29 random cases, two searches from different seeds, one twice as wide and neither with exchanges of atoms, gave main values within 0.05 eV in 25. For a vacancy and an interstitial in SiC they differed by 0.6 and 0.7 eV (19 and 66%). In 6 cases the energy at some charge differed by over 0.1 eV, so the other charges and the levels are less sure. On 67 bindings in 14 semiconductors, r²SCAN in VASP differed by 0.024 eV (2%) on average, and at most by 0.18 eV (43%), for Cu in InP. That leaves out five in which VASP ended in another spin state, and those in which it gave no value. In 58 tests of r²SCAN, PBEsol and RPBE on small cells, these settings gave forces within 0.5% of those at 600 eV with the default cores.", "charge": {"at_the_core": 1, "in_the_perfect_crystal": 1}, "binding_energy_eV": {"r²SCAN": 0.08, "HSE06": 0.09, "dielectric-dependent r²SCAN hybrid": 0.09}, "agreement": "All find attraction. They span 0.01 eV, or 12% of their mean size.", "by_charge": {"+1": {"r²SCAN at the core": "4 Te at 2.64–2.67 Å, 0.0 μB", "r²SCAN in the perfect crystal": "4 Te at 2.66–2.67 Å, 0.0 μB", "binding_eV": {"r²SCAN": 0.08, "HSE06": 0.09}}, "0": {"r²SCAN at the core": "leaves electrons in a band", "r²SCAN in the perfect crystal": "leaves electrons in a band"}, "−1": {"r²SCAN at the core": "leaves electrons in a band", "r²SCAN in the perfect crystal": "leaves electrons in a band"}}, "charge_levels": {"about": "Transitions between the charges that count, in eV above the perfect crystal's valence edge, so with no shallow, hydrogen-like ones. HSE06 has only the charges that r²SCAN makes stable in or near its gap, at the core or in the crystal. The core's are given only within the window in which the clean core stays neutral, as judged by the clean array's bands and by opening a bond to trap two carriers. Here it's narrowed by a deeper trap, which separate runs found by relaxing a guest's charged form without the guest.", "r²SCAN": {"crystal's_gap": 1.17, "in_the_perfect_crystal": "none found", "window": [0.12, 1.07], "at_the_core": "none found", "binding_eV_with_the_Fermi_level_at_the_window's_ends": [0.08, 0.08]}, "HSE06": {"crystal's_gap": 1.52, "in_the_perfect_crystal": "none found", "window": [0.25, 1.41], "at_the_core": "none found", "binding_eV_with_the_Fermi_level_at_the_window's_ends": [0.09, 0.09]}}, "by_place": {"about": "r²SCAN's binding at each unlike place that it relaxed, with the charge +1 there and in the perfect crystal.", "columns": ["x from the core's middle (Å)", "y", "the clean site's volume (% over the crystal's)", "nearest atoms", "binding (eV)"], "rows": [[-4.2, 2.9, -2.5, "4 Te at 2.64–2.67 Å", 0.08], [-1.1, -4.7, 0.4, "4 Te at 2.61–2.70 Å", 0.03], [2.9, -4.8, -0.2, "4 Te at 2.59–2.70 Å", 0.02], [12.2, -8.5, -0.1, "4 Te at 2.66–2.67 Å", 0.0, "between the dislocations"], [1.6, -1.1, -0.9, "4 Te at 2.63–2.70 Å", -0.02], [-5.2, -4.6, 0.6, "4 Te at 2.64–2.70 Å", -0.04]]}, "structures_in_r²SCAN": {"about": "Of the main states. Atoms are given in Å from the guest, with z along the line, and at the core y normal to {111}. The crystal's nearest neighbours are 2.84 Å apart. A Löwdin charge depends on its basis, and suits only a comparison of the two places.", "clean_core": {"period_ang": 4.64, "in_9.27_ang_of_line": {"rings_of_3_4_5_or_7_atoms": {}, "atoms_without_their_four_usual_neighbours": {}}, "shortest_and_longest_bonds_ang": {"Cd–Te": [2.8, 3.01]}, "least_and_greatest_bond_angle_deg": [89, 134]}, "at_the_core": {"ang_from_the_core's_middle": 5.1, "clean_site's_Voronoi_volume_percent_over_the_crystal's": -2.5, "clean_site's_neighbours": {"Te": 4}, "electron's_potential_energy_at_the_clean_site_over_the_far_atoms'_eV": 0.01, "nearest_atoms": "4 Te at 2.64–2.67 Å", "ang_off_its_site": 0.03, "host_atoms_that_moved_over_0.3_bonds": 0, "Lowdin_charge_e": 0.23, "moment_added_to_the_cell_muB": 0.0, "charge_correction_eV": 0.06, "atoms": ["Al 0.00 0.00 0.00", "Te 1.28 -0.96 2.10", "Te 1.29 -0.93 -2.13", "Te -0.02 2.65 -0.22", "Te -2.49 -0.92 0.22", "Cd 3.98 -0.13 1.37", "Cd 1.52 -3.72 -1.26", "Cd -1.38 3.70 2.13", "Cd -3.96 -0.01 -2.13", "Cd -2.42 -3.77 0.85", "Cd 0.00 -0.05 4.57", "Cd 2.68 3.63 -0.73", "Cd 0.00 0.00 -4.61", "Cd -1.37 3.71 -2.57", "Cd -3.97 -0.03 2.56", "Te -1.10 -4.76 -1.42", "Te 4.03 2.70 1.55"]}, "in_the_perfect_crystal": {"nearest_atoms": "4 Te at 2.66–2.67 Å", "ang_off_its_site": 0.0, "host_atoms_that_moved_over_0.3_bonds": 0, "Lowdin_charge_e": 0.26, "moment_added_to_the_cell_muB": 0.0, "charge_correction_eV": 0.06, "atoms": ["Al 0.00 0.00 0.00", "Te -2.51 -0.89 0.00", "Te 0.00 2.66 0.00", "Te 1.25 -0.89 -2.18", "Te 1.25 -0.89 2.18", "Cd 4.02 0.03 -2.28", "Cd -1.35 3.75 -2.34", "Cd -3.98 0.02 -2.34", "Cd 1.32 -3.79 2.28", "Cd 1.32 -3.80 -2.28", "Cd 4.02 0.03 2.28", "Cd -2.63 -3.80 0.00", "Cd -1.35 3.75 2.34", "Cd -3.98 0.02 2.34", "Cd 2.70 3.75 0.00", "Cd -0.03 0.02 -4.63", "Cd -0.03 0.02 4.63"]}}, "run_times": ["r²SCAN relaxation of the host alone in the dipole's cell, with a search for lower electronic states, in our DFT code (576 atoms): 68 s on one H100.", "a search of a defect's sites and shapes, with the learned potential PET-MAD, 2 runs (576 atoms): 157 to 244 s each on 16 vCPUs (AMD EPYC).", "r²SCAN relaxation of the defect in the dipole's cell, with a search for lower electronic states, in our DFT code, 14 runs (576 atoms): 66 to 93 s each on one H100.", "relaxations with a learned potential, and not DFT, 6 runs (576 atoms): 4 to 9 s each on one shared H100.", "HSE06 single point of the defect in the dipole's cell, with a search for lower electronic states, in our DFT code, 2 runs (576 atoms): 174 to 175 s each on one H100.", "HSE06 single point of the host alone in the dipole's cell, with a search for lower electronic states, in our DFT code (576 atoms): 155 s on one H100.", "r²SCAN relaxation of carriers that the clean core traps, in the dipole's cell, with a search for lower electronic states, in our DFT code (576 atoms): 76 s on one H100.", "r²SCAN relaxation of carriers that the clean core traps, in the dipole's cell, with a search for lower electronic states, in our DFT code (576 atoms): 81 s on one H200.", "dielectric-dependent r²SCAN hybrid single point of the defect in the dipole's cell, with a search for lower electronic states, in our DFT code (576 atoms): 245 s on one H100.", "dielectric-dependent r²SCAN hybrid single point of the host alone in the dipole's cell, with a search for lower electronic states, in our DFT code (576 atoms): 225 s on one H100.", "r²SCAN relaxation of the host alone in the perfect supercell, with a search for lower electronic states, in our DFT code (576 atoms): 61 s on one H100.", "r²SCAN relaxation of the defect in the perfect supercell, with a search for lower electronic states, in our DFT code, 3 runs (576 atoms): 71 to 90 s each on one H100.", "HSE06 single point of the defect in the perfect supercell, with a search for lower electronic states, in our DFT code (576 atoms): 157 s on one H100.", "HSE06 single point of the host alone in the perfect supercell, with a search for lower electronic states, in our DFT code (576 atoms): 135 s on one H200.", "dielectric-dependent r²SCAN hybrid single point of the defect in the perfect supercell, with a search for lower electronic states, in our DFT code (576 atoms): 229 s on one H100.", "dielectric-dependent r²SCAN hybrid single point of the host alone in the perfect supercell, with a search for lower electronic states, in our DFT code (576 atoms): 201 s on one H200."]}